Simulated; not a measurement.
{"formula": "La4Ru2Ag", "space_group": "Cc", "property": "Mössbauer parameters", "of": {"nucleus": "99Ru"}, "method": {"name": "r²SCAN", "program": "dft", "known_error": "In our tests its isomer shifts missed 11 measured ones by 0.06 mm/s on average, of a range of 1.9."}, "notes": ["The parameters are for atoms at rest. Velocities are for the γ ray of 89.4 keV. The coupling is eQVzz, for the excited level's tabulated quadrupole moment Q of +231 mb (Stone, IAEA, INDC(NDS)-0833, 2021). A site's number counts its element's sites in the structure's order.", "The isomer shift is against Ru metal, from the density at the nucleus by a straight line that is fitted to the measured shifts of 11 sites. Four of those are complex ions, which we calculated in salts of our own choice. We haven't compared this nucleus's calculated couplings with measured ones."], "values": {"sites": {"Ru1": {"isomer_shift_mm_per_s": 0.08, "quadrupole_coupling_mm_per_s": -1.16, "Vzz_1e21_V_per_m2": -15.0, "asymmetry": 0.38, "Vzz_axis": "at 89° to its shortest bond (to La)"}, "Ru2": {"isomer_shift_mm_per_s": 0.09, "quadrupole_coupling_mm_per_s": -0.89, "Vzz_1e21_V_per_m2": -11.5, "asymmetry": 0.51, "Vzz_axis": "at 76° to its shortest bond (to La)"}}, "mean_isomer_shift_mm_per_s": 0.09}, "structure": {"cell": {"a": 9.084, "b": 14.886, "c": 7.163, "beta": 127.26}, "sites": [["La", "4a", 0, 0.0302, 0], ["La", "4a", -0.0107, 0.4304, 0.3383], ["La", "4a", 0.0932, 0.2136, 0.6418], ["La", "4a", 0.2712, 0.2376, 0.2961], ["Ru", "4a", 0.3044, 0.099, -0.0162], ["Ru", "4a", 0.406, 0.3342, 0.668], ["Ag", "4a", 0.1757, 0.3869, 0.9238]], "relaxed_in": "r²SCAN", "starting_structure": "a calculated one from the Alexandria database"}, "ground_state": {"method": "r²SCAN", "program": "dft", "energy_above_hull_meV_per_atom": 33, "magnetic_order": "none"}, "notes_on_the_results": {"notes": ["By Löwdin's projections, Ru1's d orbitals hold 7.56 electrons, and dxy + dx²−y² − (dxz + dyz)/2 − dz² is −0.06, with z along the axis of Vzz; Ru2's d orbitals hold 7.55 electrons, and dxy + dx²−y² − (dxz + dyz)/2 − dz² is −0.08, with z along the axis of Vzz. These counts move charge from anions to cations, so they compare only between sites with like neighbours, and to about 0.03 electron. A positive imbalance makes Vzz more positive, but uneven p orbitals, which aren't counted, often outweigh it."]}, "run_times": {"this_property": ["r²SCAN single point with electric field gradients, 2 runs (14 atoms): 30 s (245 k-points) and 47 s (504 k-points) on 16 vCPUs (AMD EPYC).", "r²SCAN single point (14 atoms, 245 k-points): 39 s on 16 vCPUs (AMD EPYC).", "Together these used 31 vCPU-minutes."]}}